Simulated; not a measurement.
{"formula": "Na4PuO5", "space_group": "I4/m", "property": "altermagnetism and spin splitting", "method": {"name": "r²SCAN+U (U = 1 eV on Pu)", "program": "dft", "known_error": "Its classing of a given order agreed with a second analysis for all 137 antiferromagnets in our tests, so it is as sure as the calculated order and structure."}, "notes": ["The values leave out spin–orbit coupling.", "The remaining notes are on the crystal's structure and ground state.", "The moments on plutonium are the spins alone, without the orbital moment, which opposes the spin and is usually as large or larger. The real moments on plutonium, and their order, may be quite different, or they may vanish.", "With spin–orbit coupling a gap in r²SCAN+U is usually too narrow, so it needn't be nearer the real one than the gap without.", "r²SCAN+U can choose the wrong magnetic order, or give one to a crystal that really has none."], "caution": "The crystal's structure or ground state is in some doubt; see the notes after the results.", "structure": {"cell": {"a": 7.439, "c": 4.638}, "sites": [["Na", "8h", 0.1991, 0.4029, 0], ["Pu", "2a", 0, 0, 0], ["O", "2b", 0, 0, 0.5], ["O", "8h", 0.0782, 0.7432, 0]], "relaxed_in": "r²SCAN+U (U = 1 eV on Pu)", "starting_structure": "a calculated one, made by putting other elements into a structure from the Materials Project or the Crystallography Open Database and relaxing it with the learned potential PET-OMat"}, "values": {"is_altermagnet": false, "largest_spin_moment_within_a_sphere_μB": 2.05}, "ground_state": {"method": "r²SCAN+U", "program": "dft", "energy_above_hull_meV_per_atom": 2, "magnetic_order": "antiferromagnetic"}, "notes_on_the_results": {"notes": ["In the calculated order, spins are opposed in all of the Pu–Pu pairs at 4.64 Å and in half at 5.75 Å. The real crystal's pattern can be another.", "It isn't an altermagnet, since a translation takes one spin's atoms to the other's, which makes the two spins' bands the same at every k-point. None of the orders that were searched is one.", "The remaining notes are on the crystal's structure and ground state.", "An order of the f orbitals strains the crystal by up to 0.3% and shifts atoms by up to 0.01 Å, which is averaged out in the structure that is given.", "The ground state's band edges weren't searched for again with spin–orbit coupling, so its gap with that may be too wide."]}}